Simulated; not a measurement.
{"formula": "Ca5Mg3", "space_group": "P4/mmm", "property": "Bader charges", "method": {"name": "r²SCAN, with Bader's analysis of the density", "program": "our DFT code", "known_error": "In our tests on over 100 crystals, our DFT code's and VASP's mean charges of an element differed by 0.01 e in the median, and by about 0.3 e at most, in perchlorates, where our DFT code's match a calculation with all the electrons."}, "notes": ["Sites are numbered by element in the order of the structure's list, and are given only where an element's atoms differ by 0.05 e or more.", "A Bader charge is not an oxidation state: in a salt it's usually smaller, and in an alloy it also counts how the atoms share the space.", "Our own script averages the atoms' charges, and gives any maximum of the density on a bond between two like atoms of a non-metal or metalloid to those atoms.", "Electrons between the atoms, as in an electride, count as an atom's unless the density has a maximum there."], "caution": "The crystal's structure or ground state is in some doubt; see the notes after the results.", "structure": {"cell": {"a": 3.974, "c": 17.405}, "sites": [["Ca", "1a", 0, 0, 0], ["Ca", "2g", 0, 0, 0.2275], ["Ca", "2h", 0.5, 0.5, 0.3865], ["Mg", "1b", 0, 0, 0.5], ["Mg", "2h", 0.5, 0.5, 0.1142]], "relaxed_in": "r²SCAN", "starting_structure": "a calculated one from the Alexandria database"}, "values": {"mean_charges_e": {"Ca": 1.1, "Mg": -1.84}, "charges_of_unlike_sites_e": {"Ca1": 1.2, "Ca2": 1.08, "Ca3": 1.08, "Mg1": -2.13, "Mg2": -1.7}, "mean_basin_volumes_Å3": {"Ca": 21.2, "Mg": 56.4}}, "ground_state": {"method": "r²SCAN", "program": "our DFT code", "energy_above_hull_meV_per_atom": 18, "magnetic_order": "none"}, "notes_on_the_results": {"notes": ["The remaining notes are on the crystal's structure and ground state.", "Learned potentials relaxed some other structures of this formula and put them higher, and DFT didn't calculate them, so one may still be lower."]}, "run_times": {"this_property": ["Our DFT code, r²SCAN single point with Bader charges (8 atoms, 324 k-points): 12 s on 4 vCPUs (AMD EPYC)."]}}